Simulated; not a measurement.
{"formula": "CsNiPO4·6H2O", "space_group": "F-43m", "property": "Bader charges", "method": {"name": "r²SCAN+U (U = 2.4 eV on Ni), with Bader's analysis of the density", "program": "our DFT code", "known_error": "In our tests on over 100 crystals, our DFT code's and VASP's mean charges of an element differed by 0.01 e in the median, and by about 0.3 e at most, in perchlorates, where our DFT code's match a calculation with all the electrons."}, "notes": ["Sites are numbered by element in the order of the structure's list, and are given only where an element's atoms differ by 0.05 e or more.", "A Bader charge is not an oxidation state: in a salt it's usually smaller, and in an alloy it also counts how the atoms share the space.", "Our own script averages the atoms' charges, and gives any maximum of the density on a bond between two like atoms of a non-metal or metalloid to those atoms.", "The remaining notes are on the crystal's structure and ground state.", "In our tests on oxides of divalent Mn or Ni, the gap in r²SCAN with a U was mostly too narrow, by up to 1.8 eV.", "r²SCAN+U can choose the wrong magnetic order, or give one to a crystal that really has none."], "caution": "The crystal's structure or ground state is in some doubt; see the notes after the results.", "structure": {"cell": {"a": 9.995}, "sites": [["Cs", "4a", 0, 0, 0], ["Ni", "4c", 0.25, 0.25, 0.25], ["H", "48h", 0.1917, 0.1917, 0.5103], ["P", "4b", 0.5, 0.5, 0.5], ["O", "16e", 0.5893, 0.5893, 0.5893], ["O", "24g", 0.0446, 0.25, 0.25]], "relaxed_in": "r²SCAN+U (U = 2.4 eV on Ni)", "starting_structure": "a calculated one from the Materials Cloud three-dimensional crystals database, as copied in the data set Massive Atomic Diversity"}, "values": {"mean_charges_e": {"Cs": 0.92, "Ni": 1.46, "H": 0.65, "P": 3.86, "O": -1.4}, "charges_of_unlike_sites_e": {"O1": -1.54, "O2": -1.31}, "mean_basin_volumes_Å3": {"Cs": 40.4, "Ni": 8.8, "H": 1.5, "P": 2.8, "O": 17.1}}, "ground_state": {"method": "r²SCAN+U", "program": "our DFT code", "energy_above_hull_meV_per_atom": 0, "magnetic_order": "ferromagnetic", "kind_of_order_is_decided_in_this_method": false}, "notes_on_the_results": {"notes": ["The basins leave out 3% of the cell, where the density is under 0.001 electrons per bohr³.", "The remaining notes are on the crystal's structure and ground state.", "The magnetic order is undecided, since the lowest states are too close to rank with confidence. The spins lie 7.1 Å or more apart and hardly couple, so they would be paramagnetic at all but the lowest temperatures.", "The gap depends on the order: in r²SCAN+U and on the same k-points, another state, with opposed spins and no net moment, has a gap that is 0.05 eV wider."]}, "run_times": {"this_property": ["Our DFT code, r²SCAN+U single point with Bader charges (25 atoms, 6×6×6 k-mesh, spin-polarised): 31 s on 16 vCPUs (AMD EPYC)."]}}